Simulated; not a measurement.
{"formula": "MnFeCoGa", "space_group": "F-43m", "property": "altermagnetism and spin splitting", "method": {"name": "r²SCAN", "program": "dft", "known_error": "Its classing of a given order agreed with a second analysis for all 137 antiferromagnets in our tests, so it is as sure as the calculated order and structure."}, "notes": ["The remaining notes are on the crystal's structure and ground state.", "r²SCAN puts the magnetic metals Cr, Fe and Co too low in energy beside many of their compounds, so one that has been made can seem unstable, most of all where that element is among its competing phases.", "r²SCAN can give a metal moments that are too large, or that the real one lacks, and can choose the wrong order."], "caution": "The crystal's structure or ground state is in some doubt; see the notes after the results.", "values": {"is_altermagnet": false, "largest_spin_moment_within_a_sphere_μB": 3.17}, "structure": {"cell": {"a": 5.79}, "sites": [["Mn", "4a", 0, 0, 0], ["Fe", "4c", 0.25, 0.25, 0.25], ["Co", "4d", 0.75, 0.75, 0.75], ["Ga", "4b", 0.5, 0.5, 0.5]], "relaxed_in": "r²SCAN", "starting_structure": "a calculated one from the Materials Project"}, "ground_state": {"method": "r²SCAN", "program": "dft", "energy_above_hull_meV_per_atom": 161, "magnetic_order": "antiferromagnetic", "kind_of_order_is_decided_in_this_method": false}, "notes_on_the_results": {"notes": ["In the calculated order, spins are opposed in 1/4 of the Co–Mn pairs at 2.51 Å and in 3/4 of the Fe–Mn pairs at 2.51 Å. The real crystal's pattern can be another.", "It isn't an altermagnet, since a translation takes one spin's atoms to the other's, which makes the two spins' bands the same at every k-point. None of the orders that were searched is one.", "The remaining notes are on the crystal's structure and ground state.", "The magnetic order is undecided, since the lowest states are too close to rank with confidence.", "The pattern of the opposed spins is in doubt, since the order that was lowest in rougher runs seems to lack a change of structure by which the ground state gained.", "In its magnetic order, a distortion shifts atoms by up to 0.05 Å, which is averaged out in the structure that is given."]}}